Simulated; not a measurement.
{"formula": "TeO3", "space_group": "R-3c", "property": "point defect", "of": {"defect": "F on O's site"}, "method": {"name": "r²SCAN supercell at one k-point, searched from several starting structures in PBEsol, relaxed in VASP, given its energies by single points in our DFT code, corrected for its size, and set against HSE06's band edges", "program": "VASP 6.6.1 for the supercells' structures, with our DFT code for their energies, our DFT code for the band edges and the permittivity, and pydefect 0.10.1 for the correction", "known_error": "Twenty donors' levels were 0.15 eV from measured ones on average, but the seven deeper than 0.1 eV were 0.4 off and the worst 1.4; formation energies were 0.5 eV off for Schottky and Frenkel pairs, nearly all in halides, and a like calculation of neutral oxygen vacancies was 0.8 eV off. All those tests but the oxygen vacancies' had VASP's energies for the supercells, and not our DFT code's. The cells weren't relaxed again in our DFT code, which would usually change the energies only slightly."}, "notes": ["Charges from +1 to −1 were calculated, in a supercell of 64 atoms whose images lie 9.9 Å apart. There, at one mean-value k-point, away from Γ, VASP relaxed eight defect structures with PBEsol, and then, with r²SCAN, the best at each charge that the defect held. A relaxation stops, often at its first step in the second functional, once it is predicted to gain under 4 meV more in the first or 8 meV in the second, and that gain is counted. One that runs out of steps may have up to 50 meV left. The size correction (after Kumagai and Oba) uses a static permittivity of 11.6 to 14.7 by axis.", "The remaining notes are on the crystal's structure and ground state.", "The gap in r²SCAN is typically 20 to 30% too narrow, by our tests."], "caution": "Some of these results are doubtful; see the notes after them.", "structure": {"cell": {"a": 4.945, "c": 13.079}, "sites": [["Te", "6b", 0, 0, 0], ["O", "18e", 0.3644, 0, 0.25]], "relaxed_in": "r²SCAN", "starting_structure": "a measured one from the Crystallography Open Database"}, "values": {"host_band_gap_eV": 2.93, "stable_charges": [1, 0], "further_charges_may_be_stable": true, "transition_levels": [{"charges": "+1/0", "above_valence_band_eV": 2.88, "below_conduction_band_eV": 0.05, "kind": "shallow donor"}], "formation_energy_with_fermi_level_at_valence_band_top_eV": {"+1": -1.7, "0": 1.19}, "formation_energy_with_fermi_level_in_mid_gap_eV": -0.23, "growth_for_these_energies": {"chemical_potentials_from_elements_at_0_K_eV": {"F": -2.23, "O": -0.45}, "in_equilibrium_with": ["solid Te₂O₅ from the Materials Project", "solid Te₂O₃F₂ from the Materials Project"]}}, "ground_state": {"method": "r²SCAN", "program": "our DFT code", "energy_above_hull_meV_per_atom": 0, "magnetic_order": "none"}, "notes_on_the_results": {"notes": ["Aligned by the mean electrostatic potential, HSE06's valence-band top lies 0.90 eV below r²SCAN's, and its conduction-band bottom 0.14 eV above r²SCAN's, whose gap is 1.90 eV with the supercell's settings. These values leave out spin–orbit coupling, which hardly changes the ground state's gap. Unless it is said below, a deep level stays put while those edges move, so its depth changes by that edge's shift.", "The formation energies and levels are from single points in our DFT code with r²SCAN, at the same k-point, on the structures that VASP relaxed: the perfect cell's and the defect's at charges of +1 and −1. The elements' energies are our DFT code's too, as the chemical potentials are. The structures, the spins, the orbitals that decide which states count and the band masses are VASP's. So are r²SCAN's own gap and band edges above.", "The level (+1/0) is shallow: no deeper state of its electron was found by a search that began in PBEsol, and a hydrogen-like model with a calculated band mass of 0.53 free-electron masses binds it by roughly 0.045 eV.", "At a charge of +1, it has 2 Te at 2.05 Å, where O had 2 Te at 1.92 Å.", "By these energies the crystal can't form from O₂ at 1000 K and 1 bar (−1.10 eV for O), so the growth that needs the least of that gas is taken, whether or not it is the best.", "At a charge of −1 each of the search's usual starting structures that settled in PBEsol left the extra electrons in its conduction band, which lies too low, or just below it, in an orbital that reaches far from the defect. In the perfect supercell, the best of nine other k-points puts the lowest empty level 0.32 eV higher than the usual one does. So three distorted starting structures were relaxed again at that k-point, whose total energies can't be set against the usual one's. The lowest structure that kept those electrons localised was relaxed in r²SCAN at the usual k-point, and kept them there too. Their orbital's largest share, 21%, is on one Te.", "With the Fermi level at the valence-band top, the formation energy is 4.83 eV at a charge of −1. By these runs that charge is never stable, and in a larger cell the defect may not keep it.", "With the Fermi level less than 1.70 eV above the valence-band top its energy is below zero, so it would form until it had pushed the Fermi level back.", "A DX centre isn't ruled out, since the search tried only a few distorted starting structures at a charge of −1. Only the nearest neighbours are listed, so longer bonds may be left out. HSE06 often makes so wide a gap too narrow, by a few tenths of an eV or, in the widest, by over 2 eV, so levels may lie further from one edge or both than is given, and one just inside the true gap may be missed. The edges' error also passes into the formation energies of charged states, and of those with a shallow or localised carrier."]}, "run_times": {"this_property": ["Our DFT code, r²SCAN single point, 4 runs: from 5 s (8 atoms, 100 k-points) to 63 s (64 atoms, 1 k-point) on 4 vCPUs, summing to 1.7 min.", "Our DFT code, HSE06 single point with band energies (8 atoms, 100 k-points, bands at 2 k-points): 22 s on 16 vCPUs (AMD EPYC).", "Our DFT code, r²SCAN single point with band energies (8 atoms, 6×6×6 k-mesh, bands at 4 k-points): 5 s on 4 vCPUs (AMD EPYC).", "Our DFT code, r²SCAN DFPT Γ-point phonons, permittivity and Born charges with their ground state (8 atoms, 196 k-points, 196-point k-mesh for the density and further k-points of its own for the field's response): 22 s on 16 vCPUs (AMD EPYC).", "pydefect, finite-size charge corrections, 8 runs: 2 to 3 s each on 4 vCPUs, summing to 19 s.", "Its runs, timed or not, include those on the perfect crystal, and any on an element, but not those behind its hull of competing phases."]}}